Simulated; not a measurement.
{"material": "amorphous Si₅₄Al₄₆ oxynitride with 41% N", "nominal_atomic_percent": {"Al": 18.63, "N": 24.39, "O": 35.1, "Si": 21.87}, "how_its_cells_were_made": "The learned potential PET-MAD-S 1.6 cooled 6 melts of about 100 atoms (starting temperature 3700 to 4100 K) at 81 to 91 K/ps, with its pressure corrected to DFT's, to 45% of their starting temperature, and then to 300 K in a few ps. VASP, in r²SCAN+rVV10 without spin, then relaxed each glass's atoms and volume at 0 K. Springs kept the hot anions from pairing. So fast a quench leaves more disorder than a real glass has, and the composition may really crystallise or unmix.", "cell": "Number 1 of 6. One cell's values scatter about the glass's.", "atoms_in_the_cell": {"Al": 19, "N": 25, "O": 35, "Si": 22}, "structure": {"method": "A learned potential's quench, last relaxed in r²SCAN+rVV10 by our DFT code.", "cubic_cell_side_angstrom": 10.734, "positions_angstrom": {"Al": [[4.31, 4.38, 10.61], [1.75, 6.88, 3.33], [2.49, 4.43, 8.68], [0.38, 6.65, 0.57], [8.25, 10.13, 0.11], [7.69, 4.46, 7.02], [10.69, 0.75, 9.33], [7.66, 10.02, 5.52], [7.14, 2.21, 10.5], [3.69, 7.62, 9.38], [8.58, 9.07, 2.97], [0.62, 7.72, 6.21], [5.37, 8.14, 6.52], [4.99, 0.24, 6.23], [9.63, 0.67, 3.58], [2.44, 10.11, 0.13], [8.89, 8.39, 7.22], [6.12, 3.98, 1.7], [6.69, 0.66, 2.49]], "N": [[1.19, 9.74, 6.14], [4.11, 9.41, 6.03], [5.14, 10.31, 2.18], [6.67, 0.02, 6.77], [5.89, 4.42, 7.67], [4.8, 6.38, 6.23], [3.85, 5.68, 9.2], [10.29, 4.03, 1.84], [5.75, 7.49, 1.65], [9.18, 9.11, 1.25], [5.39, 7.64, 8.41], [8.99, 5.42, 8.01], [9.47, 6.02, 0.1], [5.01, 3.75, 5.08], [10.19, 1.33, 5.16], [7.4, 5.45, 5.45], [4.51, 4.89, 1.61], [8.56, 3.19, 0.27], [8.06, 2.61, 6.85], [0.47, 2.01, 10.54], [7.84, 10.61, 3.73], [8.03, 7.45, 3.51], [7.24, 8.24, 6.07], [7.51, 5.14, 1.94], [3.82, 8.84, 0.02]], "O": [[2.45, 8.08, 8.24], [10.41, 3.76, 6.48], [1.97, 3.05, 1.74], [9.76, 1.37, 2.05], [7.29, 0.74, 0.84], [10.59, 8.29, 7.87], [3.68, 1.91, 3.04], [0.82, 6.08, 6.72], [8.24, 7.93, 8.86], [3.01, 0.99, 0.31], [1.9, 7.81, 4.86], [10.3, 9.68, 3.45], [9.18, 10.71, 9.54], [6.6, 9.09, 10.55], [5.15, 1.9, 7.05], [2.94, 3.36, 10.07], [1.3, 10.21, 9.33], [1.26, 9.98, 1.38], [5.05, 0.91, 4.55], [6.2, 2.49, 2.84], [0.49, 7.57, 2.2], [1.62, 5.5, 0.89], [9.57, 7.41, 5.75], [0.87, 7.9, 10.27], [5.62, 6.1, 3.62], [7.0, 6.24, 9.91], [9.25, 9.96, 6.4], [3.3, 7.29, 2.7], [2.79, 10.2, 3.85], [10.57, 1.21, 7.54], [1.5, 5.18, 3.46], [0.79, 4.58, 8.78], [6.8, 1.49, 9.03], [5.77, 3.29, 0.1], [3.21, 3.7, 7.26]], "Si": [[2.07, 2.29, 0.31], [4.72, 3.47, 6.82], [8.07, 7.0, 5.16], [10.67, 0.08, 6.23], [4.92, 2.51, 3.93], [5.18, 9.0, 1.01], [5.7, 5.4, 5.16], [10.02, 2.53, 0.97], [9.7, 2.33, 6.45], [6.68, 7.8, 9.48], [4.0, 0.29, 3.21], [6.98, 6.62, 2.53], [1.2, 4.44, 2.06], [4.52, 6.41, 2.28], [6.89, 1.51, 7.47], [5.02, 5.91, 7.88], [1.08, 8.63, 8.88], [2.58, 9.33, 5.26], [0.03, 9.16, 1.9], [8.91, 4.7, 1.06], [8.61, 6.21, 9.43], [10.64, 5.03, 7.51]]}}, "density": {"method": "The volume that VASP's r²SCAN+rVV10 gave after the learned potential's quench.", "known_error": "It was 4% from the measured density (root mean square) in 45 oxide glasses and dense films.", "g_per_cm3": 2.74}, "thermal_conductivity": {"method": "Calculated by the harmonic theory of Allen and Feldman, in r²SCAN+rVV10 without spin, by our plane-wave PAW DFT code. That relaxed the cell's atoms again at its volume, to 0.003 eV/Å, and found its force constants by perturbation theory, at 500 eV and Γ. They were interpolated to 4×4×4 wavevectors, with the long-ranged forces of the Born charges. A mode's diffusivity sums its couplings to the others by the heat flux, and we gave that sum's delta function a Gaussian's standard deviation of 1.6 meV, which is four spacings of the lower half of the modes. The modes have Bose–Einstein statistics, and the structure is frozen at every temperature. Anharmonicity, the long free paths of sound waves, any electrons' heat and a film's interfaces are left out.", "known_error": "It usually reads low, and it failed its check on films. For about 55 bulk oxide glasses at room temperature, it gave a median 0.8 of the measured value, and 0.65 to 1.1 for eight in ten. About a quarter of those were measured as diffusivities, which we multiplied by our own heat capacities. For 19 oxide and nitride films the median was 0.8 too, but that range was 0.5 to 1.6, and it predicted the changes between one laboratory's films no better than assuming none. In–Zn and In–Ga–Zn oxides read 0.45 to 0.75, and no oxide of Hf or Zr could be checked. Other temperatures are nearly unchecked, and the cold values can be much lower still, as Si₃N₄'s was at 100 K.", "cautions": ["Some of these results are doubtful; see the notes after them."], "at_300_k_w_per_m_k": 1.14, "along_x_y_and_z_at_300_k_w_per_m_k": [1.1, 1.29, 1.03], "by_temperature_w_per_m_k": {"100 K": 0.462, "150 K": 0.713, "200 K": 0.901, "250 K": 1.04, "300 K": 1.14, "400 K": 1.28, "500 K": 1.36, "600 K": 1.41}, "notes_on_the_results": {"cautions": ["In this cell, halving or doubling the Gaussian changes the value at 100 K by 13%."]}}, "dielectric_response": {"method": "Perturbation theory in r²SCAN+rVV10 by our DFT code, on a shifted 2×2×2 mesh, with the ions' part from the harmonic modes at Γ. One soft mode can dominate that part in a cell.", "known_error": "These weren't themselves checked against measurements. In 356 oxide cells both constants were a median 2% above those of a method in VASP, whose static constant erred by about 25% against measured oxides. That one was 1.6 to 1.8 times too high for five of nine films with much La or Zr, and only 0.4 to 0.6 of the four highest measured constants, those of Nb₂O₅, SrTa₂O₆, LaLuO₃ and a bismuth borate.", "electronic_dielectric_constant": 3.03, "static_dielectric_constant": 6.31, "mean_born_charges_e": {"Al": 2.67, "N": -2.17, "O": -1.84, "Si": 3.09}}, "run_times": ["r²SCAN+rVV10 relaxation, perturbation theory with a field and Allen–Feldman sums in our DFT code (101 atoms): 380 s on 16 vCPUs (AMD EPYC)."]}